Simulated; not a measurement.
{"film": "amorphous InGaZnO₄ of low density (5.53 g/cm³)", "defect": "one added H", "method": "Plane-wave PAW DFT in VASP 6.6.1, with the potentials In_d, Ga_d_GW, Zn, O and H, at 450 eV, in a periodic amorphous cell of about 72 metal atoms, made self-consistent at the one k-point (¼, ¼, ¼). Each run begins with a rough one in PBEsol, which in a charged cell gives a BRMIX warning, as it starts from neutral atoms. Every run is a single point at a structure that r²SCAN relaxed in our DFT code, in a cell that a learned potential had quenched. A defect's structure is a minimum from a search about one site. It needn't be the lowest there, nor its charge the stable one. The cell has one defect for about 100 O, and a uniform background cancels any charge. Its O are matched to the perfect film's by the least movement, which also names any vacant site, and a distance from the defect is from the nearest of that site and its H. r²SCAN and LAK are meta-GGAs, and HSE06 is a screened hybrid. A shift is a core electron's binding energy, as XPS sees it, less its element's mean in the perfect cell. An initial-state shift has no hole, and is that of the depth of r²SCAN's 1s level, for the metals too. A shift with the hole comes from the cost in total energy of taking an electron from one atom's O 1s, In 3d, Ga 2p or Zn 2p shell and out of the cell, while the valence electrons relax, without spin, and the atoms and the other core electrons are held. That cost less the 1s level's depth is set against its mean over eight O, or two atoms of that metal, drawn at random from the perfect cell, and the difference is added to the initial-state shift. A defect's cell is aligned with the perfect one on the levels of the half of the atoms that lie furthest from the defect. The atoms described are any hydroxyl's O, the nearest metal to any H on metal and, where electrons are trapped, the nearby metal or pair of metals whose spheres gain most s electrons in r²SCAN. Beside an H, those must also match the metals that hold the electrons in our DFT code. If that leaves no O or no metal, the most changed one is added, which is that within 4 Å whose 1s level the defect moves most, up or down. In, Ga and Zn count as bonded to O within 2.65, 2.35 and 2.5 Å, and to H within 2.45, 2.2 and 2.25, and H to O within 1.3.", "film's_making": "The film is modelled by 8 cubic, periodic and stoichiometric cells of 168 atoms, with no surface and no hydrogen of their own. A learned potential cooled each from a melt, at 10 K/ps from 1,900 to 700 K, in a swollen box that it then released, which left it less dense, with wider voids. r²SCAN relaxed the cells to zero pressure, though a cube keeps a shear stress of about 1 GPa, and aged them: it put a vacancy (neutral, and +2) or a proton at each O, or a hydride beside each metal atom, relaxed, undid that and relaxed again, and kept any form that was over 0.04 eV lower with no O–O or metal–metal bond. A wider search can still find lower ones. A sputtered or ALD film isn't made so, and its structure may differ.", "known_errors": "An initial-state shift can have the wrong sign beside a defect: in our first 450 or so defects, r²SCAN's hole added 0.4 to 1.0 eV at a hydroxyl, and took 0.3 to 1.0 eV from a metal with trapped electrons, 0.2 ± 0.1 from a hydride's metal and 0.1 ± 0.2 from an O beside a vacancy. Beside a charged defect that was alone, with no free carriers, the shifts would be roughly 0.2 eV higher for each positive charge and lower for each negative one, which can be 100% of them, and that isn't added. The few drawn atoms leave the zero of the shifts with a hole unsure by about 0.04 eV, or 8% of a shift of 0.5 eV. In five defects' cells, a cutoff of 600 eV or four k-points moved r²SCAN's shifts by at most 0.01 eV, or 2% of their mean size. Between gases, such shifts were within about 5% of those of PySCF with all electrons, though each metal had only two or three gases. No larger cell was tried, and no second code has repeated a film.", "lab_check": "Against hydroxyls' measured O 1s shifts in eight crystalline hydroxides and oxyhydroxides, r²SCAN's were 14% (0.16 eV) off on average, mostly too small, which passes our bar of 25%. LAK's and HSE06's were 12% off. In amorphous InGaZnO₄, ZnGa₂O₄ and ZnAl₂O₄, seven separations of O 1s from a metal's line, less the same in that metal's own oxide, were 92% (0.23 eV) off in r²SCAN, which misses that bar, though the sources themselves scatter by 0.1 to 0.3 eV. The shifts of metal–metal bonds in GaSe and InSe had the right sign and were 33% too small, but are too few for a test. No shift at a vacancy or a hydride was checked.", "series": "XPS shifts: added H atoms in amorphous InGaZnO₄ of low density (5.53 g/cm³)", "cell": {"name": "cell 6, site 78", "atoms_with_no_defect": "In24 Ga24 Zn24 O96", "side_Å": 13.27, "film's_density_g/cm³": 5.53}, "charge": "+1", "hydrogen_is": "a hydroxyl", "atoms_within_4_Å_of_the_defect_or_described_below,_by_their_numbers_in_this_cell,_xyz_in_Å": "H 168: 0.00 0.00 0.00; O 86: -0.60 0.03 0.78; O 123: 0.67 -0.50 -1.45; Ga 26: -0.86 -1.54 -1.61; Ga 27: 0.21 0.67 2.39; In 12: -2.53 0.74 0.46; Ga 46: 0.99 1.09 -2.43; O 77: -2.19 -0.29 -1.83; O 78: 2.03 0.70 2.06; O 142: -0.99 -2.99 -0.46; O 152: -0.22 2.45 2.17; O 162: -0.11 2.52 -2.15; In 6: 2.81 -1.12 -1.68; O 159: 1.40 -2.62 1.79; O 121: 1.80 3.07 -0.15; O 79: 2.78 1.00 -1.99; In 14: 3.21 1.56 0.15; O 92: 3.59 -0.50 0.24; O 157: -0.77 -0.23 3.60; In 19: 0.89 -3.69 0.15; O 141: -2.71 2.73 0.06; In 20: 2.92 -1.29 2.18; Ga 38: 0.67 3.70 1.08", "atoms": [{"line": "O 1s of atom 86", "is": "a hydroxyl's O", "neighbours_(and_how_many_O_each_metal_has)": "Ga at 1.91 Å (4 O), In at 2.08 Å (5 O); H at 0.989 Å", "from_the_defect_Å": 0.99, "in_the_perfect_film": "Ga at 1.88 Å (4 O), Ga at 1.98 Å (4 O), In at 2.04 Å (5 O)", "moved_from_there_Å": 0.29, "initial-state_shift_in_r²SCAN_eV": 1.04, "of_which_the_change_from_the_perfect_film_eV": 1.04, "shift_with_the_hole_eV": {"r²SCAN": 1.64, "LAK": 1.78, "HSE06": 1.71}}, {"line": "Ga 2p of atom 26", "is": "the most changed metal within 4 Å", "neighbours": "O at 1.84, 1.86, 1.86 and 1.87 Å; nearest metal In at 3.01 Å", "from_the_defect_Å": 2.39, "in_the_perfect_film": "O at 1.83, 1.86, 1.87 and 1.98 Å; nearest metal In at 3.11 Å", "moved_from_there_Å": 0.64, "initial-state_shift_in_r²SCAN_eV": 0.38, "of_which_the_change_from_the_perfect_film_eV": 0.41, "shift_with_the_hole_eV": {"r²SCAN": 0.39, "LAK": 0.41, "HSE06": 0.39}}], "other_atoms_within_4_Å": {"columns": "the atom (and its neighbours), its distance from the defect in Å, its initial-state shift in r²SCAN, and the change in that from the perfect film, in eV", "rows": ["O 123 (InGa2) 1.68 0.62 0.70", "Ga 27 (4 O) 2.49 0.14 0.19", "In 12 (5 O) 2.67 0.26 0.39", "Ga 46 (4 O) 2.84 0.30 0.24", "O 77 (InGa2) 2.86 0.54 0.41", "O 78 (In2Ga2) 2.98 0.35 0.11", "O 142 (In2Ga) 3.18 0.20 0.23", "O 152 (InGa2) 3.28 0.15 0.06", "O 162 (InGaZn2) 3.32 0.33 0.05", "In 6 (6 O) 3.46 0.04 0.25", "O 159 (In2Zn) 3.47 -0.01 0.13", "O 121 (InGaZn) 3.56 0.09 0.13", "O 79 (In2GaZn) 3.56 0.40 0.19", "In 14 (6 O) 3.57 0.01 0.10", "O 92 (In4) 3.64 0.16 0.10", "O 157 (Ga2Zn) 3.68 -0.19 0.17", "In 19 (4 O) 3.80 0.11 0.13", "O 141 (InZn3) 3.85 0.12 0.04", "In 20 (6 O) 3.86 0.22 0.08", "Ga 38 (4 O) 3.92 -0.03 0.08"]}, "initial-state_shifts_in_r²SCAN_of_the_cell's_95_O_other_than_a_hydroxyl's": {"mean_change_from_the_perfect_film_of_the_12_within_4_Å_eV": 0.19, "greatest_eV": {"here": 0.86, "at_the_same_sites_in_the_perfect_film": 0.86}, "number_over_+0.8_eV": {"here": 1, "at_the_same_sites_in_the_perfect_film": 1}}, "rough_addition_to_the_shifts_beside_the_defect_if_it_were_alone,_with_no_background_or_free_carriers,_as_a_point_charge_in_the_film's_calculated_static_permittivity_eV": 0.23, "mean_seconds_for_one_hole_on_16_vCPUs,_with_the_last_two_starting_from_r²SCAN's_orbitals": {"the start in PBEsol": 298, "r²SCAN": 460, "LAK": 571, "HSE06": 2660}, "run_times": ["r²SCAN ground state, with core levels and field gradients, in VASP, 2 runs (168 to 169 atoms): 780 to 847 s each on 16 vCPUs (AMD EPYC, Intel Xeon).", "single points with a core hole in r²SCAN, then LAK, then HSE06, in VASP, 2 runs (169 atoms): 3,901 to 4,081 s each on 16 vCPUs (AMD EPYC, Intel Xeon).", "LAK ground state, with core levels and field gradients, in VASP (169 atoms): 689 s on 16 vCPUs (Intel Xeon).", "HSE06 ground state, with core levels and field gradients, in VASP (169 atoms): 3,119 s on 16 vCPUs (AMD EPYC)."]}